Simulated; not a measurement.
{"formula": "CaCu2F8", "space_group": "I422", "property": "orbital make-up of the electronic states", "method": {"name": "r²SCAN, with Löwdin's projections of the states", "program": "our DFT code", "known_error": "In our tests on 61 crystals, our DFT code and VASP agreed within 0.05 eV on a centre and 1 point on a share nine times in ten, but another choice of orbitals often changes a share by 10 to 60% of itself, and typically moves a centre by 0.1 eV, or by 0.3 for an early metal's d and 0.7 for a metal's p."}, "notes": ["Our DFT code projects the states on free atoms' orbitals, made orthogonal by Löwdin's method, and our own script averages over energy, so counts and shares are approximate.", "A shell's centre is the mean energy of the middle 80% of its filled states, over all its element's atoms, and its marks are the means around their 10% and 90% points. Its count includes its share of the bonds, so a formally empty shell has one too.", "What a shell has below the lowest energy that is counted, as in the 2s bands of N, O and F, is left out, so its count can be short.", "Energies are from the valence-band top, and states are counted down to −12 eV. A shell may have gaps between its marks, so its centre is a mean and needn't be a level. Weight in a distant band can pull a mark far out, and the centre too.", "The shares of the highest filled and the lowest empty state are means over any states that are degenerate with them. Those within 0.3 eV can differ, since a flatter band nearby can outweigh that state.", "The rest of the states lies in shells that aren't named, such as most elements' outer s, or in no orbital, as between the atoms. Most metals' empty p shells aren't projected on, so their neighbours' counts and shares take in part of that weight.", "The empty d shell of Ca is projected on for the shares, and not for the counts.", "The d shell of Ca is wide enough to take in part of the neighbours' states, so its weight in the filled states can be too high.", "The remaining notes are on the crystal's structure and ground state.", "In our tests on oxides and fluorides of Cu or Ag that is beyond divalent, the gap in r²SCAN was typically 45 to 65% narrower than HSE06's, which may itself be too wide."], "values": {"filled_shells": {"Cu 3d": {"electrons_per_atom": 8.8, "centre_eV": -2.08, "lower_mark_eV": -4.7, "upper_mark_eV": -0.2}, "F 2p": {"electrons_per_atom": 5.6, "centre_eV": -2.09, "lower_mark_eV": -4.4, "upper_mark_eV": -0.4}}, "shares_within_0.3_eV_of_the_valence_band_top_percent": {"F 2p": 51, "Cu 3d": 47, "the rest": 2}, "shares_within_0.3_eV_of_the_conduction_band_bottom_percent": {"F 2p": 49, "Cu 3d": 47, "Ca 3d": 1, "the rest": 3}, "shares_of_the_highest_filled_state_percent": {"F 2p": 55, "Cu 3d": 44, "the rest": 2}, "shares_of_the_lowest_empty_state_percent": {"Cu 3d": 48, "F 2p": 46, "Ca 3d": 2, "the rest": 4}}, "structure": {"cell": {"a": 5.329, "c": 10.214}, "sites": [["Ca", "2a", 0, 0, 0], ["Cu", "4d", 0, 0.5, 0.25], ["F", "16k", 0.1606, 0.327, 0.8698]], "relaxed_in": "r²SCAN", "starting_structure": "a calculated one from the Materials Project"}, "ground_state": {"method": "r²SCAN", "program": "our DFT code", "energy_above_hull_meV_per_atom": 75, "magnetic_order": "none"}, "run_times": {"this_property": ["Our DFT code, r²SCAN single point with density of states, 2 runs (11 atoms, 6×6×6 k-mesh, 12×12×12 k-mesh for the density of states): 15 s each on 16 vCPUs.", "Of these, the runs added for the analysis of the shells (methods run: r²SCAN) used 4.0 vCPU-minutes.", "Of these, the runs added for the analysis of the band edges (methods run: r²SCAN) used 4.0 vCPU-minutes.", "A calculation may also rest on runs that weren't added for it."]}}